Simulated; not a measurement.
{"molecule": "GeCl2(NH2)", "what": "The cross section and rate for the ionisation of amidodichlorogermanium by electrons, with its polarisability, in the gas", "formula": "H2Cl2GeN", "ligands": {"NH2": "amido"}, "about": "Each species is calculated as one molecule in vacuum, in its lowest form found. Molecules are chosen to fill series, and some have never been made.", "series": ["The ions of MCl2(NH2), in the gas", "The ions of Ge(NH2)X2, in the gas", "The ions of GeCl2X, in the gas", "The ions of GeClₙ(NH2), in the gas", "The ions of GeCl₃₋ₙ(NH2)ₙ, in the gas", "The ions of GeCl2(NH2)ₙ, in the gas"], "method": {"structure": "The lowest form found of the neutral, a doublet, from starts that the learned potential OrbMol-v2 proposed. It was relaxed in ωB97X-D3(BJ), in PySCF.", "cross_section": "The binary-encounter-Bethe (BEB) model of Kim and Rudd (Phys. Rev. A 50, 3954), a formula with no fitted constant, on the binding and kinetic energies of Hartree–Fock orbitals from PySCF 2.15.1. Those are in def2-TZVP. The level with the largest share (94%) of the orbital that ωB97X-D3(BJ)'s ion lacks is moved to ωB97M-V's vertical ionisation energy, as is any that lies above that, and the others keep Hartree–Fock's energies, which are often too deep. The rates depend strongly on those levels, so they're rougher than the peak. It's the total over all the ions that a collision gives, but leaves out excitation followed by autoionisation. Orbitals of like energies are listed together. Atoms beyond Ne have that basis uncontracted, and SBKJC core potentials, after Huo and Kim (Chem. Phys. Lett. 319, 576). Ionisation from those cores is left out.", "on_G₀W₀'s_levels": "The same sum, on ωB97X-D3(BJ)'s orbitals in that basis, with their binding energies from PySCF's G₀W₀ (density-fitted, by analytic continuation), and with no level moved. Each estimates a band of the photoelectron spectrum, without spin–orbit coupling, though beyond about 20 eV a real band often breaks up into satellites. Levels that DFT puts deeper than 40 eV only keep DFT's energies, and are marked so. A level's make-up is Löwdin's, in the free atoms' orbitals. Each spin has levels of its own, which only roughly stand for the ion's multiplets.", "dipole_and_polarisability": "ωB97M-V without its VV10 term, in PySCF, with all electrons in x2c-TZVPPall and diffuse functions. The polarisability is the electronic part alone, from the dipole in small static fields."}, "checks_against_measurements": ["On 13 measured peak cross sections of main-group molecules (etchants, CO2 and halides of Si, Ga, Ge and Sn), BEB on Hartree–Fock's levels is off by a mean of 1.54 Å² (20.6%), and it misses the limits that were set beforehand (20% in values, 50% in their differences, and 85% of those with the right sign). Its mean signed error is -9.8%, and its largest is 3.71 Å². Its differences between related molecules are 38% off, and 10 of the 11 that are clearly not zero have the right sign. On those 13, BEB on G₀W₀'s levels is off by 22.7%, and misses the limits too. On 7 more (alcohols, oxides of nitrogen and C2H2), which are too few to judge, the two are off by 12.5% and 20.6%, or 16.1% and 19.5% with a rough value for SiMe4.", "The rates, and the cross sections away from the peak, aren't checked.", "On 240 measured photoelectron bands up to 20 eV, of 50 small closed-shell molecules with no metal (matched in order), G₀W₀ is off by a mean of 0.24 eV (1.6%) and at most 1.0 eV, which passes the limit of 3% that was set beforehand. On 58 measured first bands of closed shells, many with heavy atoms, G₀W₀ is off by a mean of 0.15 eV (1.3%) and at most 0.5 eV, which passes the limit of 3% that was set beforehand. Radicals' aren't checked.", "On 16 measured polarisabilities (of hydrides, halides, three metallocenes and OsO4), ωB97M-V is off by a mean of 0.31 Å³ (3.6%), which passes the limit of 6% that was set beforehand, as do its trends. It had no case like this one, so this counts as unchecked."], "vertical_ionisation_energy_eV": {"ωB97M-V": 8.8, "PBE0-D3(BJ)": 8.78, "r²SCAN-D4": 8.75, "B2GP-PLYP-D3(BJ)": 8.71, "CCSD(T)": 8.69}, "Hartree–Fock_orbitals_[binding_eV,kinetic_eV,electrons]": [[9.8, 24.8, 1, "moved to the ionisation energy"], [11.6, 34.9, 1], [12.5, 23.7, 3], [12.6, 32.7, 1], [12.8, 24.8, 3], [13.3, 22.0, 1], [14.0, 22.3, 1], [14.1, 24.6, 1], [14.6, 22.7, 1], [14.9, 27.5, 1], [15.6, 29.3, 1], [18.6, 34.8, 2], [18.9, 22.5, 1], [19.9, 20.7, 1], [29.3, 14.6, 2], [29.8, 16.7, 2], [31.4, 43.8, 1], [32.0, 46.1, 1], [424.0, 601.9, 2]], "BEB_cross_section_Å²": {"10 eV": 0.126, "12 eV": 0.352, "15 eV": 1.6, "20 eV": 4.37, "30 eV": 8.14, "50 eV": 11.1, "70 eV": 11.6, "100 eV": 11.2, "200 eV": 8.67, "500 eV": 4.98, "1000 eV": 2.99}, "its_peak": {"eV": 70, "Å²": 11.6}, "BEB_rate_coefficient_for_Maxwellian_electrons_m³_per_s": {"kT = 2 eV": {"value": 2.8e-16, "with_the_methods'_highest_and_lowest_ionisation_energies": [2.8e-16, 2.9e-16]}, "kT = 3 eV": {"value": 2.3e-15, "with_the_methods'_highest_and_lowest_ionisation_energies": [2.3e-15, 2.3e-15]}, "kT = 5 eV": {"value": 1.5e-14, "with_the_methods'_highest_and_lowest_ionisation_energies": [1.5e-14, 1.6e-14]}, "kT = 10 eV": {"value": 8.1e-14, "with_the_methods'_highest_and_lowest_ionisation_energies": [8.1e-14, 8.2e-14]}}, "on_G₀W₀'s_levels": {"G₀W₀_levels_[binding_eV,kinetic_eV,electrons,make-up]": [[9.0, 26.6, 1, "29% Cl 3p, 25% Ge 4p"], [10.8, 36.2, 1, "67% N 2p, 22% Cl 3p"], [11.5, 35.8, 1, "53% N 2p, 40% Cl 3p"], [11.7, 23.9, 3, "99% Cl 3p"], [12.1, 24.6, 3, "92% Cl 3p"], [12.6, 21.6, 1, "72% Cl 3p"], [13.0, 22.4, 1, "55% Cl 3p, 22% Ge 4p"], [13.3, 22.6, 1, "79% Cl 3p"], [13.7, 22.9, 1, "81% Cl 3p"], [14.1, 28.5, 1, "42% Cl 3p, 32% N 2p"], [14.5, 29.8, 1, "37% N 2p, 35% Cl 3p"], [17.5, 35.4, 2, "64% N 2p, 30% H 1s"], [17.7, 21.9, 1, "30% N 2p, 30% Ge 4s"], [18.1, 20.7, 1, "35% Ge 4s, 27% N 2p"], [24.8, 14.8, 2, "87% Cl 3s"], [25.4, 18.5, 2, "74% Cl 3s"], [27.5, 43.7, 2, "54% N 2s, 23% H 1s"], [392.7, 601.4, 2, "100% N 1s", "DFT's"]], "BEB_cross_section_Å²": {"10 eV": 0.0972, "12 eV": 0.41, "15 eV": 2.2, "20 eV": 5.34, "30 eV": 9.49, "50 eV": 12.6, "70 eV": 13.1, "100 eV": 12.4, "200 eV": 9.53, "500 eV": 5.43, "1000 eV": 3.25}, "its_peak": {"eV": 68, "Å²": 13.1}, "BEB_rate_coefficient_for_Maxwellian_electrons_m³_per_s": {"kT = 2 eV": 3.4e-16, "kT = 3 eV": 2.9e-15, "kT = 5 eV": 1.9e-14, "kT = 10 eV": 9.6e-14}, "agreement": "Its first level, at 8.98 eV, is 2% above ωB97M-V's vertical ionisation energy. Its peak is 12% above that on Hartree–Fock's levels, and its rate at kT = 3 eV is 25% above theirs."}, "in_ωB97M-V": {"dipole_moment_D": 3.19, "mean_polarisability_Å³": 10.7}, "atoms_in_ωB97X-D3(BJ)_Å": "Ge 0.000 0.000 0.000; Cl -1.036 1.880 -0.208; Cl 0.342 -0.419 2.088; N 1.654 0.273 -0.725; H 1.667 0.607 -1.680; H 2.318 -0.479 -0.598", "run_times": ["ωB97X-D3(BJ) relaxations of a neutral species, with its vibrations, and its single points in four functionals and with spin–orbit coupling, and its ions at that structure, its Hartree–Fock orbitals and its dipole in small fields, in PySCF (6 atoms): 349 s on 4 vCPUs (AMD EPYC).", "ωB97X-D3(BJ) single points of a neutral and its cation, with the neutral's Hartree–Fock orbitals and G0W0 levels, in PySCF (6 atoms): 81 s on 4 vCPUs (Intel Xeon)."]}